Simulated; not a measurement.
{"formula": "Nd3BeCrS7", "space_group": "P6_3", "property": "refractive index and optical absorption", "method": {"name": "r²SCAN by independent particles, moved to HSE06's gap, without excitons, local fields, phonons or spin–orbit coupling", "program": "our DFT code", "known_error": "We have no test on magnets or with 4f electrons held in the core, and in our tests on 54 other crystals with direct gaps over 1.2 eV, it missed the refractive index measured below the gap by 3% on average."}, "notes": ["In a magnet one shift for all transitions is crude, and those within an ion's own shell, which colour many such crystals, are missing. The 4f electrons of Nd are held in the core, so every transition from or to them is missing, and the real crystal can absorb light below these onsets.", "HSE06 can open a false gap in a magnetic chalcogenide, pnictide or intermetallic compound of V, Cr, Fe, Co or Ni that is really a metal, or make a real gap far too wide: in one of our tests three times the measured one.", "The onsets share the error of HSE06's gap. In our tests on 44 magnetic insulators of 3d metals, HSE06 missed the measured gap, mostly an edge of absorption, by 0.7 eV on average, and was usually too wide.", "The remaining notes are on the crystal's structure and ground state.", "Nd is calculated as trivalent, with its 4f electrons held in the core, so their moment and levels are left out. Its PAW file is pslibrary's, regenerated with an added f projector that was set by agreement with VASP.", "r²SCAN can choose the wrong magnetic order, or give one to a crystal that really has none."], "caution": "The crystal's structure or ground state is in some doubt; see the notes after the results.", "structure": {"cell": {"a": 9.897, "c": 6.065}, "sites": [["Nd", "6c", 0.1518, 0.3926, 0], ["Be", "2b", "1/3", "2/3", 0.4134], ["Cr", "2a", 0, 0, 0.3169], ["S", "2b", "1/3", "2/3", 0.76], ["S", "6c", 0.0873, 0.22, 0.5725], ["S", "6c", 0.1056, 0.5823, 0.2858]], "relaxed_in": "r²SCAN", "starting_structure": "a calculated one from the Materials Project"}, "values": {"refractive_index_at_long_wavelengths": 2.62, "electronic_permittivity": 6.85, "refractive_index_at_589_nm": 2.92, "refractive_index_at_589_nm_by_polarisation": {"across c": 2.88, "along c": 2.99}, "birefringence_at_long_wavelengths": 0.042, "birefringence_at_589_nm": 0.109, "abbe_number": null, "onset_of_direct_absorption_at_1_per_μm_eV": 2.18, "onset_above_band_gap_eV": 0.07, "onset_of_direct_absorption_at_10_per_μm_eV": 2.82, "direct_absorption_at_589_nm_per_μm": 0, "efficiency_of_an_ideal_solar_cell_0.5_μm_thick_by_direct_absorption_percent": 18.4}, "ground_state": {"method": "r²SCAN", "program": "our DFT code", "energy_above_hull_meV_per_atom": 32, "magnetic_order_without_4f_moments": "antiferromagnetic"}, "notes_on_the_results": {"notes": ["Every transition is moved up by 0.64 eV, which makes the least direct gap 2.12 eV, as in HSE06. That is also its band gap, to within 0.02 eV.", "The transition across r²SCAN's least direct gap, at Γ, is weak: its Kane energy 2|p|²/m is 0.21 eV, as a mean over polarisations (0.32 across c and 0.00 along c). That is summed over the 2 transitions within about 0.03 eV of the lowest. The first transition at that point whose mean Kane energy is 1 eV or more lies 2.04 eV higher.", "The polarisations' onsets lie close together: their spread, from where one reaches 1 per μm to where all do, is 0.01 eV.", "Up to 9 eV, the mean ε₂, smoothed, has a peak of 9.0 at 6.8 eV.", "The mean index rises by 0.2154 from 656 to 486 nm, for an Abbe number of 8.9, which doesn't count, since the crystal absorbs at or near those wavelengths.", "Sunlight (AM1.5G) offers 12.2 mA/cm² above the band gap of 2.11 eV, of which a film 500 nm thick on a mirror, with no reflection at its front, absorbs 11.0. With only the radiative loss of a perfect absorber with that gap, a film's efficiency would be 18.4%.", "The remaining notes are on the crystal's structure and ground state.", "Without a U, the gap in r²SCAN of a compound with moments on an open d shell can be several times too narrow."]}, "run_times": {"this_property": ["Our DFT code, HSE06 single point with band energies (24 atoms, 36 k-points, bands at 3 k-points, spin-polarised): 15 min on 16 vCPUs (AMD EPYC).", "Our DFT code, r²SCAN single point with independent-particle optics, 2 runs (24 atoms, 96 k-points, spin-polarised): 64 s (1 k-point for the optics, 75 empty bands) and 33 min (137 empty bands) on 16 vCPUs (AMD EPYC).", "Together these used 13 vCPU-hours."]}}